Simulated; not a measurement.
{"formula": "Rb6Sn5I6F10", "space_group": "C2/m", "property": "band gap under pressure", "method": {"name": "r²SCAN+rVV10, from cells of slightly less and more volume with the shape and atoms relaxed, at 0 K", "program": "dft", "known_error": "In our tests of r²SCAN on nine mostly stiff crystals without moments, the gap's dE/d ln V was on average 1.0 eV from the measured one and its dE/dP 7 meV per GPa, though a soft crystal's error per GPa can be many times that."}, "notes": ["The slopes leave out spin–orbit coupling, which can change them.", "The remaining notes are on the crystal's structure and ground state.", "The gap of a halide in r²SCAN+rVV10 is typically 25 to 35% too narrow, by our tests.", "With spin–orbit coupling a gap in r²SCAN+rVV10 is usually too narrow, so it needn't be nearer the real one than the gap without."], "caution": "The crystal's structure or ground state is in some doubt; see the notes after the results.", "values": {"gap_slope_with_pressure_meV_per_GPa": -66.5, "gap_slope_with_log_volume_eV": 1.19, "least_direct_gap_slope_with_log_volume_eV": 1.19, "hydrostatic_bulk_modulus_GPa": 18.0}, "structure": {"cell": {"a": 20.319, "b": 6.372, "c": 12.493, "beta": 108.79}, "sites": [["Rb", "4i", 0.1089, 0, 0.5678], ["Rb", "4i", 0.2404, 0, 0.3624], ["Rb", "4i", 0.3921, 0, 0.1793], ["Sn", "2a", 0, 0, 0], ["Sn", "4i", 0.2592, 0, 0.8528], ["Sn", "4i", 0.3913, 0, 0.6596], ["I", "2b", 0, 0.5, 0], ["I", "2d", 0, 0.5, 0.5], ["I", "4i", 0.0116, 0, 0.2575], ["I", "4i", 0.1609, 0, 0.0422], ["F", "4i", 0.2958, 0, 0.7093], ["F", "8j", 0.1648, 0.2829, 0.4555], ["F", "8j", 0.1908, 0.2194, 0.757]], "relaxed_in": "r²SCAN+rVV10", "starting_structure": "a calculated one from the Materials Cloud three-dimensional crystals database, as copied in the data set Massive Atomic Diversity"}, "ground_state": {"method": "r²SCAN+rVV10", "program": "dft", "energy_above_hull_meV_per_atom": 0, "band_gap_eV": 1.81, "band_gap_with_spin_orbit_eV": 1.7, "magnetic_order": "none"}, "notes_on_the_results": {"notes": ["With 2% less and more volume (steps of 0.02 in ln V), and the shape and atoms relaxed, the pressure changes by +0.38 and −0.34 GPa, which is a bulk modulus of 18.0 GPa. Each 1% of volume changes a by 0.60%, b by 0.15% and c by 0.14%, and the angles too.", "The r²SCAN+rVV10 gap changes by −25 meV when squeezed and by +23 meV when stretched, so dE/d ln V is 1.19 eV and dE/dP is −66.5 meV per GPa.", "The gap stays direct, so the least direct gap has nearly the same slope.", "The remaining notes are on the crystal's structure and ground state.", "The ground state's band edges weren't searched for again with spin–orbit coupling, so its gap with that may be too wide."]}, "run_times": {"this_property": ["r²SCAN+rVV10 relaxation in a fixed cell, 9 runs (27 atoms, 60 k-points): from 27 s (4 steps) to 2.0 min (6 steps) on 16 vCPUs, summing to 9.7 min.", "r²SCAN+rVV10 single point with band energies, 3 runs (27 atoms, 16 k-points, bands at 26 k-points): 23 to 25 s each on 16 vCPUs (Intel Xeon), summing to 72 s.", "Together these used 2.9 vCPU-hours."]}}